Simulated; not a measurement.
{"formula": "CaGeAs", "space_group": "P4/nmm", "property": "relaxed structure and formation energy", "method": {"name": "r²SCAN", "program": "dft", "known_error": "On compounds other than oxides and halides in our tests, it missed measured formation enthalpies by 0.06 eV per atom and volumes by 1.6% on average. Its competing phases and elements may have used any of our builds. Put on one zero, their energies agreed within 0.13 meV per atom in nine of ten, but about one magnetic run in fifty ended in another state."}, "notes": ["A learned potential took the relaxation's first steps, and DFT finished it. No distortion of lower symmetry was looked for, except any that an order of spins or orbitals brings, so the crystal may be unstable against one.", "The hull is built from a list of measured and predicted phases of these elements, in the same method. Most of those were relaxed by a learned potential and then loosely by DFT, which in a few left the potential's cell as it was.", "The states at the Fermi level are averaged over about 0.1 eV.", "The formation energy is relative to fcc Ca, diamond Ge and black As (not its usual form).", "Our list of phases has no other structure of this formula, so none was compared."], "structure": {"origin_choice": 2, "cell": {"a": 4.153, "c": 8.45}, "sites": [["Ca", "2c", 0.25, 0.25, 0.1809], ["Ge", "2c", 0.25, 0.25, 0.545], ["As", "2c", 0.25, 0.25, 0.8236]], "relaxed_in": "r²SCAN", "before_relaxation": {"source": "a calculated one from the Alexandria database", "space_group": "P4/nmm", "origin_choice": 2, "cell": {"a": 4.171, "c": 8.538}, "sites": [["Ca", "2c", 0.25, 0.25, 0.1807], ["Ge", "2c", 0.25, 0.25, 0.5447], ["As", "2c", 0.25, 0.25, 0.825]]}}, "values": {"formation_energy_eV_per_atom": -0.751, "energy_above_hull_meV_per_atom": 111, "cohesive_energy_eV_per_atom": 3.7, "band_gap_eV": 0.0, "states_at_fermi_level_per_eV_per_atom": 0.26, "unenhanced_sommerfeld_coefficient_mJ_per_K2_per_mol_of_atoms": 0.61, "density_g_per_cm3": 4.28, "volume_Å3_per_atom": 24.29, "magnetic_order": "none", "dimensions_of_bonding": 3, "is_polar": false, "nearest_neighbours_Å": {"Ge–As": 2.35, "Ca–As": 2.94}, "neighbours": {"Ca": "5 As (4 at 2.94 and 1 at 3.02 Å) [CaAs₅ square pyramid]", "Ge": "1 As at 2.35 Å", "As": "1 Ge at 2.35 Å and 5 Ca (4 at 2.94 and 1 at 3.02 Å) [AsGeCa₅ octahedron]"}, "shortest_distances_of_other_pairs_Å": {"Ge–Ge": 3.03, "Ca–Ge": 3.08}, "lowest_mixture_of_other_formulas": [{"formula": "Ca4GeAs4", "space_group": "P-43n", "share_of_atoms": 0.75, "formation_energy_eV_per_atom": -1.149, "structure_is_by_analogy": true}, {"formula": "Ge", "share_of_atoms": 0.25}], "energy_above_that_mixture_meV_per_atom": 111}, "notes_on_the_results": {"notes": ["Through its 5 As, Ca shares edges with 8 Ca, and corners with 4 Ca (Ca–As–Ca 178°). That count leaves out Ge.", "The strongest bonds, judged by their lengths, form a three-dimensional network only if contacts that aren't among the listed neighbours are counted too, of which the shortest is Ca–Ge at 3.08 Å.", "No moments survive from a start with parallel spins."]}, "run_times": {"relaxation_and_ground_state": ["The learned potential PET-MAD, first guess at the structure, which DFT may not use (6 atoms): 11 s on 4 vCPUs (Intel Xeon).", "r²SCAN single point, 4 runs (6 atoms): from 4 s (216 k-points, light settings) to 8 s (576 k-points) on 4 vCPUs (AMD EPYC), summing to 24 s.", "r²SCAN relaxation (6 atoms, 294 k-points, 5 steps): 11 s on 4 vCPUs (AMD EPYC).", "r²SCAN single point with band energies (6 atoms, 294 k-points, bands at 160 k-points): 11 s on 4 vCPUs (AMD EPYC).", "Together these used 3.8 vCPU-minutes."]}}